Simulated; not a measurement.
{"formula": "AuCrO4", "space_group": "P2_1/m", "property": "magnetic ground state among collinear orders", "method": {"name": "r²SCAN+U (U = 1 eV on Cr)", "program": "dft", "known_error": "On oxides and halides with a U in our tests, it told rightly whether a magnet has a net moment or is an antiferromagnet in 158 of 184, missed measured ordered moments by 0.3 μB on average, and gave an order to 10 of 11 that really have none. Its competing phases and elements may have used any of our builds. Put on one zero, their energies agreed within 0.13 meV per atom in nine of ten, but about one magnetic run in fifty ended in another state."}, "notes": ["The moments are spins alone, and a site's is that within a sphere whose radius is about 0.4 of its atom's shortest bond.", "The values leave out spin–orbit coupling."], "caution": "Some of these results are doubtful; see the notes after them.", "structure": {"cell": {"a": 4.864, "b": 7.319, "c": 5.204, "beta": 109.3}, "sites": [["Au", "2a", 0, 0, 0], ["Cr", "2e", 0.4028, 0.25, 0.6985], ["O", "2e", 0.364, 0.25, 0.3827], ["O", "2e", 0.7768, 0.25, 0.8964], ["O", "4f", 0.2561, 0.0619, 0.7706]], "relaxed_in": "r²SCAN+U (U = 1 eV on Cr)", "starting_structure": "a calculated one from the Alexandria database"}, "values": {"magnetic_order": "antiferromagnetic", "kind_of_order_is_decided_in_this_method": true, "net_moment_μB_per_formula_unit": 0.0, "site_moments_μB": {"Au": [0.13, -0.13]}, "list_of_orders": [{"order": "the ground state's order (spins opposed in all of the Au–Au pairs at 3.63 Å and half at 5.04 Å)", "energy_meV_per_magnetic_atom": -4.8}, {"order": "spins opposed in all of the Au–Au pairs at 3.63 Å and all at 5.04 Å", "energy_meV_per_magnetic_atom": -3.9}, {"order": "no moments", "energy_meV_per_magnetic_atom": 0}]}, "ground_state": {"method": "r²SCAN+U", "program": "dft", "energy_above_hull_meV_per_atom": 86}, "notes_on_the_results": {"notes": ["By their coarse meshes of k-points, the list's energies can be several meV off.", "The crystal's relaxation began in space group Cmcm with 12 atoms in the primitive cell, and didn't keep that symmetry.", "Spins are opposed in all of the Au–Au pairs at 3.66 Å and in all at 4.86 Å. The spins form alternating (120) layers, 2.9 Å apart.", "This is the lowest state found from 18 collinear starts. The list's distances and energies, per Au, are from rougher runs with fewer k-points, on the structure to which parallel spins first relaxed. With the two compared states relaxed and with the full k-points, this state lies 3.5 meV per Au below the state without moments.", "The state without moments gains 345 meV per Au by a distortion that changes the crystal's symmetry, to which an opposed order led, and the comparison allows for that.", "Where a spin is spread over several atoms, as here, the gap in r²SCAN+U was mostly from a tenth to nearly all of HSE06's in our tests."]}}